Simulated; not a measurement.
{"formula": "LaPtO3", "space_group": "C2/m", "property": "effective masses", "method": {"name": "r²SCAN without spin–orbit coupling or phonons, as the bare bands' conductivity masses, averaged over each edge's carriers at 300 K", "program": "The DFT code and BoltzTraP2 26.3.1"}, "notes": ["A carrier's mass is the harmonic mean over directions.", "The distance to the next band is the least at one k-point, among the states within 0.1 eV of the edge.", "Spin–orbit coupling on its heavy atoms can change the masses markedly.", "The remaining notes are on the crystal's structure and ground state.", "In our tests on compounds of Rh, Ir, Pd, Pt or Au with oxygen or a halogen, the gap in r²SCAN was typically 30 to 50% narrower than HSE06's, which may itself be too wide."], "caution": "Some of these results are doubtful; see the notes after them.", "values": {"electron_mass_mₑ": 1.1, "electron_masses_by_direction_mₑ": {"at 7° from the normal to the ab plane": 0.76, "along b": 1.0, "at 7° from a": 2.7}, "electron_density_of_states_mass_mₑ": 1.2, "effective_density_of_conduction_states_at_300_K_per_cm3": 3.4e+19, "conduction_bottom_at": "Γ", "distance_to_the_next_conduction_band_eV": 1.04, "hole_mass_mₑ": 1.8, "hole_masses_by_direction_mₑ": {"at 4° from c": 1.4, "along b": 1.9, "at 4° from the normal to the bc plane": 2.7}, "hole_density_of_states_mass_mₑ": 1.8, "effective_density_of_valence_states_at_300_K_per_cm3": 6.2e+19, "valence_top_at": "Γ", "distance_to_the_next_valence_band_eV": 0.86}, "structure": {"cell": {"a": 10.749, "b": 5.36, "c": 5.025, "beta": 109.89}, "sites": [["La", "4i", 0.2314, 0, 0.7198], ["Pt", "2a", 0, 0, 0], ["Pt", "2d", 0, 0.5, 0.5], ["O", "4i", 0.3107, 0, 0.2221], ["O", "8j", 0.0835, 0.2471, 0.3115]], "relaxed_in": "r²SCAN", "starting_structure": "a calculated one from the Alexandria database"}, "ground_state": {"method": "r²SCAN", "program": "dft", "energy_above_hull_meV_per_atom": 52, "magnetic_order": "none"}, "notes_on_the_results": {"notes": ["The gap of these bands, 1.19 eV, is well under HSE06's with spin–orbit coupling, 2.50, so their edges may be other states than the real ones, or have other shapes."], "on_the_method": {"known_error": "These bands' gap is far from HSE06's, which our tests don't cover, and a light band's mass can then be off by a factor of two or more."}}, "run_times": {"this_property": ["r²SCAN single point with band energies (10 atoms, 72 k-points, bands at 112 k-points): 14 s on 4 vCPUs (AMD EPYC).", "r²SCAN single point with band energies, 4 runs (10 atoms, 72 k-points): from 8 s (bands at 259 k-points) to 12 s (bands at 320 k-points) on 16 vCPUs (AMD EPYC), summing to 38 s.", "BoltzTraP2, band interpolation and Boltzmann transport (10 atoms, 2 bands, 634 irreducible k-points): 7 s on 4 vCPUs (AMD EPYC).", "Together these used 12 vCPU-minutes."]}}